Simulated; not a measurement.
{"formula": "V2GeC", "space_group": "P6_3/mmc", "property": "a first look at the mean thermal expansion and, from orthorhombic up, each axis's", "method": {"name": "quasi-harmonic phonons in a learned potential, starting from the crystal as relaxed in r²SCAN", "program": "the learned potential PET-MAD", "settings": {"potential": "PET-MAD"}, "run_in": "PET-MAD", "by_quantity": ["bulk modulus: PET-MAD, Reuss's bound at 300 K, on a structure that the potential relaxed and DFT didn't", "Grüneisen parameter: PET-MAD, quasi-harmonic to first order, on a structure that the potential relaxed and DFT didn't, at 300 K", "heat capacity: PET-MAD, quasi-harmonic to first order, at constant pressure, on a structure that the potential relaxed and DFT didn't, at 300 K", "linear thermal expansion: PET-MAD, quasi-harmonic to first order, on a structure that the potential relaxed and DFT didn't, at 300 K; a mean over directions", "mean linear thermal expansion: PET-MAD, quasi-harmonic to first order, on a structure that the potential relaxed and DFT didn't; a mean over directions"], "in_general": "The potential, not DFT, relaxes the crystal, whose phonons are calculated with it pulled and pushed. Grüneisen's relation gives the expansion, at the volume of 0 K. A potential's phonons can change erratically with strain. Which axis expands most is often wrong. The potential gives the forces and stresses. Our own scripts relax the crystal and take its compliance and force constants by finite differences, phonopy interpolates those, and the scripts sum over the modes.", "caveats": ["This first-order formula was chosen here over the full quasi-harmonic one because it matched measured expansions better, and this crystal may have been among those compared."]}, "notes": ["Thermal expansion, quasi-harmonic to first order, in the learned potential PET-MAD, which learned r²SCAN. The potential itself relaxed the crystal, to 11.80 Å³ per atom, and every value here is for that structure, which DFT didn't relax. The phonons are on a dense mesh, with the crystal pulled and pushed a little. The axes are those of its cell in P6_3/mmc, with a = 2.98 and c = 12.27 Å. The values along them are very unsure: the length of our pulls alone can part two equivalent directions by 10 × 10⁻⁶/K, as it did when hcp Zr was treated as orthorhombic. It leaves out electrons, spins, defects, melting and other changes of phase, and any anharmonicity beyond the modes' shift with strain."], "values": {"mean_linear_thermal_expansion_at_300_K_by_a_learned_potential_in_10⁻⁶/K": 10.7, "mean_linear_thermal_expansion_from_300_to_1000_K_by_a_learned_potential_in_10⁻⁶/K": 12.0, "mean_Grüneisen_parameter_at_300_K_by_a_learned_potential": 1.58, "thermal_pressure_coefficient_at_300_K_by_a_learned_potential_in_MPa/K": 4.45, "Reuss_bulk_modulus_at_300_K_by_a_learned_potential_in_GPa": "136.8 (and 142.4 at 0 K without vibrations)", "heat_capacity_at_constant_pressure_at_300_K_by_a_learned_potential_in_J/(K·mol_of_atoms)": 20.5, "thermal_expansion_along_a_at_300_K_by_a_learned_potential_in_10⁻⁶/K": 9.5, "thermal_expansion_along_b_at_300_K_by_a_learned_potential_in_10⁻⁶/K": 9.5, "thermal_expansion_along_c_at_300_K_by_a_learned_potential_in_10⁻⁶/K": 13.0}, "structure": {"cell": {"a": 3.001, "c": 12.031}, "sites": [["V", "4f", "1/3", "2/3", 0.5888], ["Ge", "2c", "1/3", "2/3", 0.25], ["C", "2a", 0, 0, 0]], "relaxed_in": "r²SCAN", "starting_structure": "a calculated one from the Materials Project"}, "notes_on_the_results": {"notes": ["At 300 K the mean linear coefficient is 10.7 × 10⁻⁶/K: 9.5 across c and 13.0 along c. The mean coefficient is 5.1 at 100 K, 9.1 at 200 K, 11.4 at 400 K, 11.8 at 500 K, 12.2 at 700 K, 12.4 at 1000 K and 12.5 at 1300 K, and averages 12.0 from 300 to 1000 K. The modes and the stiffness are kept as at 0 K, so a real crystal's coefficient usually rises further when hot.", "At 300 K the coefficient is the mean Grüneisen parameter, 1.58, times the heat capacity, 2.81 J/(K cm³), over three times the bulk modulus, 139.3 GPa by Reuss's bound, all at the volume that zero-point motion gives at 0 K. The first two multiply to the thermal pressure coefficient, by which the pressure rises at fixed volume: 4.45 MPa/K.", "The lowest third of the modes, at 145 cm⁻¹ on average and with 62% of their kinetic energy on Ge, have a Grüneisen parameter of 1.51, and add 4.0 × 10⁻⁶/K to the mean coefficient. For the middle third (245 cm⁻¹, 85% on V) those are 1.93 and 4.8, and for the highest (554 cm⁻¹, 69% on C) 1.16 and 1.8.", "If the cell were held, the thermal pressure would grow by 4.90 across c and 4.11 along c, in MPa/K. The compliances that turn that into strain, at the volume of 0 K, are S₁₁ + S₁₂ = 3.94, S₁₃ = −2.39 and S₃₃ = 8.86 per TPa.", "Zero-point motion changes the static crystal's volume by +0.78%, and warming to 300 K by a further +0.57%. That takes the bulk modulus from the static crystal's 142.4 GPa to 136.8. The heat capacity at 300 K is 20.2 J/(K·mol of atoms) at constant volume, and 20.5 at constant pressure."], "on_the_method": {"caveats": ["The phonons are on a dense mesh, with the crystal pulled and pushed a little. The axes are those of its cell in P6_3/mmc, with a = 2.98 and c = 12.27 Å. The values along them are very unsure: the length of our pulls alone can part two equivalent directions by 10 × 10⁻⁶/K, as it did when hcp Zr was treated as orthorhombic. It leaves out electrons, spins, defects, melting and other changes of phase, and any anharmonicity beyond the modes' shift with strain."]}}, "run_times": {"this_calculation": ["The learned potential PET-MAD, relaxation (8 atoms): 11 s on 4 vCPUs (Intel Xeon).", "The learned potential PET-MAD, relaxation, and quasi-harmonic phonons in supercells (8-atom unit cell): 2.0 min on 4 vCPUs (Intel Xeon).", "Together these used 8.7 vCPU-minutes."]}}